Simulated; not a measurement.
{"material": "amorphous Fe₅₁B₃₂Co₁₇", "nominal_atomic_percent": {"B": 32.0, "Co": 17.0, "Fe": 51.0}, "how_its_cells_were_made": "The learned potential PET-OMat-S 1.0 cooled 4 melts of about 100 atoms (starting temperature 2500 to 2700 K) at 70 to 74 K/ps, with its pressure corrected to DFT's, to 45% of their starting temperature, and then to 300 K in a few ps. VASP, in r²SCAN at one k-point, with collinear spin from a ferromagnetic start, then relaxed each glass's atoms and volume at 0 K. So fast a quench leaves more disorder than a real glass has, and the composition may really crystallise or unmix.", "cell": "Number 4 of 4. One cell's values scatter about the glass's.", "atoms_in_the_cell": {"B": 33, "Co": 17, "Fe": 52}, "structure": {"method": "A learned potential's quench, relaxed in r²SCAN by VASP.", "cubic_cell_side_angstrom": 9.933, "positions_angstrom": {"B": [[9.36, 1.24, 4.43], [7.78, 4.38, 7.9], [1.04, 7.11, 5.37], [0.61, 4.15, 3.48], [5.42, 6.45, 1.04], [1.77, 7.5, 2.48], [8.18, 8.69, 1.22], [9.04, 4.9, 0.72], [9.26, 6.62, 5.28], [9.26, 1.85, 1.17], [4.77, 0.83, 7.32], [9.81, 6.41, 9.84], [6.25, 5.11, 7.26], [1.3, 6.6, 7.0], [8.11, 8.2, 2.96], [5.17, 6.89, 4.2], [4.29, 7.61, 9.93], [6.5, 1.16, 3.63], [5.17, 2.56, 7.26], [5.55, 4.87, 0.44], [6.37, 2.15, 0.02], [6.72, 9.25, 8.65], [7.63, 1.81, 4.75], [1.59, 9.16, 9.47], [8.16, 9.66, 7.81], [4.67, 5.87, 7.05], [2.87, 3.57, 0.01], [4.15, 9.59, 6.21], [6.66, 5.56, 3.89], [1.81, 3.67, 6.79], [2.81, 6.13, 2.26], [2.9, 1.99, 3.24], [9.76, 1.95, 9.31]], "Co": [[7.14, 1.97, 1.81], [0.94, 0.75, 0.58], [2.0, 3.32, 4.7], [4.78, 8.84, 8.29], [5.55, 0.4, 0.39], [6.41, 7.15, 2.66], [0.81, 7.67, 8.52], [5.38, 5.2, 5.36], [8.57, 1.04, 6.37], [3.37, 9.53, 0.44], [1.64, 5.8, 3.87], [4.66, 7.57, 6.04], [1.0, 1.64, 6.14], [2.99, 0.61, 4.75], [8.53, 6.75, 1.52], [5.55, 1.41, 5.45], [0.69, 9.64, 4.84]], "Fe": [[0.73, 3.42, 0.64], [4.95, 3.14, 1.37], [8.93, 3.45, 2.39], [9.23, 8.36, 6.45], [3.16, 6.94, 8.14], [2.08, 9.66, 2.64], [4.7, 5.28, 2.82], [6.67, 1.31, 8.1], [2.74, 0.29, 8.06], [6.03, 3.73, 8.81], [7.32, 7.39, 4.93], [6.96, 7.3, 7.47], [1.5, 5.08, 8.61], [3.71, 4.17, 7.96], [9.54, 3.21, 7.52], [6.73, 3.44, 3.84], [0.79, 5.69, 1.67], [8.22, 3.21, 9.74], [2.58, 3.97, 2.34], [5.2, 9.08, 4.23], [3.55, 5.41, 0.47], [1.75, 2.48, 8.54], [0.24, 0.24, 8.12], [2.91, 7.86, 4.29], [9.19, 3.18, 4.88], [9.23, 5.86, 7.82], [2.89, 5.53, 5.97], [2.86, 1.82, 1.15], [8.14, 0.47, 0.04], [7.47, 5.71, 9.52], [8.54, 8.05, 9.16], [7.02, 3.09, 6.44], [7.87, 9.66, 4.49], [0.05, 7.79, 3.64], [5.29, 6.19, 8.85], [0.84, 1.96, 2.99], [4.25, 1.95, 9.07], [2.14, 8.55, 6.46], [6.39, 8.09, 0.3], [7.84, 5.2, 5.84], [4.64, 1.01, 2.69], [6.65, 9.55, 2.29], [3.3, 2.21, 6.51], [4.3, 3.28, 4.35], [2.24, 7.35, 0.47], [6.43, 9.36, 6.46], [9.23, 0.18, 2.49], [0.29, 8.39, 1.09], [7.03, 4.73, 1.81], [8.79, 5.51, 3.58], [0.5, 4.99, 5.86], [4.13, 7.87, 2.13]]}}, "density": {"method": "The volume that VASP's r²SCAN gave after the learned potential's quench.", "known_error": "Against 31 measured amorphous metals it was 3% high on average, and its root-mean-square error in a change was 9%.", "g_per_cm3": 7.22}}